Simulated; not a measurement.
{"material": "amorphous In₇₀Zn₁₆Si₁₄ oxide", "family": "amorphous oxide semiconductors", "design": {"base": "In", "second": "Zn", "second_percent": 16, "third": "Si", "third_percent": 14, "fourth": null, "fourth_percent": 0}, "nominal_atomic_percent": {"In": 28.11, "O": 59.84, "Si": 5.62, "Zn": 6.43}, "method": "One cell of this glass, which learned potentials quenched from the melt and DFT then relaxed. One cell's values scatter about the glass's. Springs kept the hot anions from pairing. So fast a quench leaves more disorder than a real glass has, and the composition may really crystallise or unmix. VASP then calculated the cells in r²SCAN+rVV10 at one k-point, without spin. A cell counts as relaxed if no force is over 0.15 eV/Å. A learned potential proposes how the ions follow a strain or a field, and directions in which it slides are pinned. That can leave one cell's modulus a fifth too high. The moduli are Voigt's averages, an upper bound. Neighbours are counted within 1.32 times the cation's usual distance to its three nearest anions, and their means are over the cations. The mean bond length averages each kind of bond's median. The formation energy is from the elements' crystals and molecules, whose runs had their own cutoff and k-meshes, with no correction. The electrons' responses are plain r²SCAN's. The spectrum is of independent electrons on a finer mesh, with the empty bands raised by HSE06's shift. Tauc's line is fitted where α is 30,000 to 200,000 per cm, and no gap is given where it ends well below the cells' lowest transitions. The index is at 633 nm, from ε∞ in a finite field, with that spectrum's dispersion.", "check_against_measurements": {"summary": "Against measurements on dense films and bulk glasses of oxides and oxynitrides, this method's mean error, and its root-mean-square error in a change, were: density 1% low and 5% (45 cases); Young's modulus 18% low and 21% (29 cases); index 1% high and 3% (34 cases); dielectric constant κ 3% low and 37% (76 cases); Tauc gap 13% low and 23% (31 cases, and 1 with no value). Over amorphous materials of all sorts, they were 1% high and 2% for 50 bond lengths, and 1% high and 13% for 53 coordination numbers. No formation energy or thermal conductivity was compared.", "properties": {"density": {"bar": "met", "least_change_taken_as_resolved": "12%"}, "Young's modulus": {"bar": "missed, with an error in a change of 21% (23% among films), against a bar of 11% and 64% for predicting no change", "least_change_taken_as_resolved": "26%"}, "refractive index": {"bar": "missed, with an error in a change of 4.1% among films, against a bar of 3.5% and 19% for predicting no change", "least_change_taken_as_resolved": "7%"}, "dielectric constant κ": {"bar": "missed, with an error in a change of 37% (45% among films), against a bar of 15% and 90% for predicting no change", "least_change_taken_as_resolved": "57%"}, "mean bond length": {"bar": "missed, with an error in a change of 2.7% among films, against a bar of 2% and 22% for predicting no change", "least_change_taken_as_resolved": "4%"}, "mean coordination number": {"bar": "missed, with an error in a change of 13% (15% among films), against a bar of 10% and 69% for predicting no change", "least_change_taken_as_resolved": "17%"}}}, "atoms_in_the_cell": {"In": 28, "O": 60, "Si": 6, "Zn": 6}, "density_g_per_cm3": 6.094, "youngs_modulus_gpa": 101.869, "mean_coordination": 5.175, "mean_bond_length_angstrom": 2.069, "formation_energy_ev_per_atom": -1.961, "bulk_modulus_gpa": 86.26, "shear_modulus_gpa": 39.085, "failures": [], "structure_from_the_learned_potential": {"cubic_cell_side_angstrom": 10.939, "positions_angstrom": {"In": [[8.194, 8.823, 6.15], [2.698, 10.528, 5.434], [7.523, 0.511, 8.526], [4.275, 4.879, 4.868], [3.654, 1.84, 2.801], [4.314, 2.315, 6.771], [5.005, 8.085, 5.924], [1.816, 9.703, 0.87], [9.244, 4.009, 1.356], [4.644, 9.17, 2.398], [1.924, 0.55, 8.946], [1.134, 4.377, 3.681], [6.227, 0.544, 4.528], [4.707, 8.417, 10.163], [3.425, 4.15, 9.636], [1.888, 7.572, 4.262], [0.36, 5.233, 10.137], [9.574, 5.546, 4.823], [10.586, 0.614, 6.79], [7.596, 6.888, 8.739], [9.356, 1.747, 3.598], [7.385, 0.437, 1.014], [6.459, 3.522, 9.632], [10.528, 7.518, 1.698], [4.512, 0.59, 10.855], [3.729, 5.66, 1.568], [1.278, 3.497, 7.123], [1.586, 2.631, 0.565]], "O": [[3.93, 9.65, 6.964], [7.257, 4.041, 0.803], [2.794, 5.812, 3.505], [8.33, 4.375, 6.075], [9.919, 3.773, 3.323], [3.691, 7.301, 8.755], [0.438, 4.682, 5.591], [6.402, 9.553, 5.239], [5.802, 0.705, 6.848], [7.907, 4.903, 9.146], [1.167, 9.172, 5.416], [5.678, 6.435, 4.716], [1.853, 1.063, 6.756], [0.982, 8.886, 2.666], [6.772, 7.598, 7.044], [1.924, 2.717, 9.184], [0.157, 6.386, 3.463], [1.674, 2.663, 2.675], [8.09, 6.04, 3.456], [3.689, 2.353, 0.539], [5.776, 6.015, 2.182], [8.89, 8.799, 1.606], [2.172, 5.232, 8.28], [4.907, 4.907, 10.846], [8.698, 10.603, 7.041], [4.397, 3.862, 2.956], [5.74, 10.003, 0.765], [4.006, 0.89, 8.539], [5.871, 9.918, 8.826], [0.428, 8.415, 10.907], [6.545, 7.446, 10.376], [7.514, 2.545, 7.67], [4.884, 3.624, 8.313], [1.115, 7.51, 7.728], [0.966, 0.651, 0.137], [3.177, 10.017, 10.178], [9.922, 5.851, 0.617], [10.615, 0.604, 4.667], [8.987, 1.762, 1.547], [9.711, 7.144, 6.274], [10.447, 5.509, 8.278], [3.333, 10.809, 1.98], [10.413, 2.557, 7.56], [3.739, 8.796, 4.241], [3.233, 6.739, 6.213], [9.477, 7.912, 8.665], [0.19, 10.535, 8.521], [6.444, 1.497, 10.241], [5.885, 1.491, 2.493], [3.716, 7.798, 1.088], [9.102, 8.787, 4.235], [7.789, 10.706, 3.043], [7.777, 1.941, 5.004], [6.699, 8.25, 3.013], [8.76, 10.92, 10.216], [10.575, 3.259, 10.804], [2.979, 3.585, 5.839], [5.804, 3.451, 5.664], [2.07, 4.848, 0.346], [4.101, 1.011, 4.743]], "Si": [[6.617, 6.619, 3.399], [7.334, 3.107, 6.101], [10.498, 7.05, 7.691], [4.887, 10.654, 7.785], [2.589, 6.748, 7.749], [8.135, 9.112, 2.97]], "Zn": [[6.603, 5.879, 0.438], [10.156, 9.427, 9.772], [10.842, 9.747, 4.058], [5.99, 3.384, 2.034], [9.149, 3.964, 7.909], [10.079, 1.283, 10.77]]}}, "structure_relaxed_by_dft": {"cubic_cell_side_angstrom": 10.887, "positions_angstrom": {"In": [[8.177, 8.768, 6.125], [2.682, 10.458, 5.396], [7.501, 0.505, 8.475], [4.259, 4.867, 4.837], [3.626, 1.829, 2.791], [4.218, 2.283, 6.714], [4.993, 8.039, 5.919], [1.841, 9.574, 0.844], [9.188, 3.994, 1.376], [4.63, 9.13, 2.404], [1.931, 0.528, 8.911], [1.158, 4.316, 3.729], [6.19, 0.546, 4.528], [4.723, 8.371, 10.122], [3.393, 4.125, 9.601], [1.862, 7.519, 4.262], [0.326, 5.333, 10.153], [9.512, 5.511, 4.791], [10.561, 0.59, 6.75], [7.581, 6.839, 8.697], [9.29, 1.729, 3.594], [7.383, 0.402, 0.993], [6.404, 3.49, 9.572], [10.436, 7.486, 1.73], [4.491, 0.588, 10.827], [3.692, 5.645, 1.554], [1.253, 3.507, 7.119], [1.56, 2.618, 0.556]], "O": [[3.9, 9.599, 6.94], [7.215, 3.992, 0.799], [2.776, 5.787, 3.49], [8.26, 4.399, 6.076], [9.877, 3.746, 3.338], [3.74, 7.267, 8.676], [0.418, 4.696, 5.606], [6.384, 9.493, 5.206], [5.771, 0.7, 6.804], [7.87, 4.868, 9.132], [1.136, 9.118, 5.41], [5.672, 6.415, 4.685], [1.889, 1.073, 6.72], [0.98, 8.842, 2.644], [6.755, 7.528, 7.002], [1.903, 2.69, 9.13], [0.153, 6.34, 3.445], [1.65, 2.63, 2.666], [8.056, 5.997, 3.379], [3.665, 2.366, 0.526], [5.714, 6.043, 2.141], [8.879, 8.87, 1.583], [2.165, 5.219, 8.254], [4.88, 4.913, 10.771], [8.661, 10.567, 6.974], [4.372, 3.845, 2.937], [5.731, 9.935, 0.763], [4.01, 0.879, 8.528], [5.88, 9.84, 8.766], [0.444, 8.251, 10.836], [6.56, 7.421, 10.34], [7.458, 2.541, 7.653], [4.824, 3.582, 8.251], [1.132, 7.49, 7.698], [0.968, 0.611, 0.122], [3.177, 9.941, 10.112], [9.76, 5.86, 0.638], [10.599, 0.621, 4.639], [8.957, 1.749, 1.533], [9.684, 7.115, 6.225], [10.401, 5.502, 8.265], [3.31, 10.753, 1.962], [10.348, 2.525, 7.513], [3.716, 8.752, 4.234], [3.214, 6.697, 6.162], [9.429, 7.907, 8.6], [0.226, 10.428, 8.45], [6.421, 1.471, 10.195], [5.832, 1.442, 2.472], [3.65, 7.79, 1.082], [9.078, 8.722, 4.202], [7.772, 10.7, 3.074], [7.724, 1.963, 4.988], [6.688, 8.232, 2.972], [8.743, 10.861, 10.15], [10.523, 3.29, 10.749], [2.906, 3.581, 5.748], [5.74, 3.445, 5.647], [2.036, 4.847, 0.366], [4.07, 1.006, 4.724]], "Si": [[6.587, 6.603, 3.354], [7.273, 3.119, 6.09], [10.462, 7.034, 7.648], [4.873, 10.596, 7.755], [2.597, 6.72, 7.708], [8.107, 9.108, 2.961]], "Zn": [[6.606, 5.831, 0.429], [10.136, 9.375, 9.749], [10.802, 9.719, 4.016], [5.949, 3.337, 2.015], [9.114, 3.936, 7.906], [10.036, 1.303, 10.707]]}}, "run_times": ["melt and quench on the learned potential PET-MAD-S 1.6 (with VASP's single points, to correct its pressure), 6 runs (99 to 100 atoms): 1,983 to 4,863 s each on 16 vCPUs (AMD EPYC, Intel Xeon).", "r²SCAN+rVV10 relaxation in VASP, 6 runs (99 to 100 atoms): 1,457 to 5,160 s each on 16 vCPUs (AMD EPYC, Intel Xeon).", "r²SCAN response to a field in VASP, 4 runs (99 to 100 atoms): 1,126 to 3,144 s each on 16 vCPUs (AMD EPYC, Intel Xeon).", "r²SCAN+rVV10 force constants in VASP, 4 runs (99 to 100 atoms): 1,296 to 3,827 s each on 16 vCPUs (AMD EPYC, Intel Xeon).", "r²SCAN+rVV10 elastic constants in VASP, 6 runs (99 to 100 atoms): 2,445 to 6,820 s each on 16 vCPUs (AMD EPYC, Intel Xeon).", "HSE06 levels in VASP, 4 runs (99 to 100 atoms): 257 to 332 s each on 16 vCPUs (AMD EPYC).", "r²SCAN optical spectrum in VASP, 4 runs (99 to 100 atoms): 1,189 to 2,591 s each on 16 vCPUs (AMD EPYC, Intel Xeon)."]}